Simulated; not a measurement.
{"step": "AlCpCl* → Al(Cp)* + Cl*", "abbreviations": {"Cp": "cyclopentadienyl, C5H5"}, "face": "θ-CuAl₂(101)", "about": "Part of a network of reactions for the thermal atomic layer deposition of CuAl2 on itself. The slab was cut from the crystal at rev-vdW-DF2's lattice (a = 6.044, c = 4.870 Å), and is 6.3 Å thick, with its lowest 42% of atoms held and Al and Cu outermost. In rev-vdW-DF2 its surface energy is 20% above that of the lowest face that was tried, (001), at chemical potentials midway between those of the film's equilibria with its two neighbouring solids. In rev-vdW-DF2's tests of this slab with Cl, CO and an adatom, a finer k-mesh than the energies' moved an energy of adsorption by up to 0.03 eV (2.5%), a wider cell (where the site was the same) by 0.01 eV (1.1%), and more held layers by 0.11 eV (10.4%), where the percentages are of those energies' mean size. By rev-vdW-DF2's static energies this ending would take up more Al even at the film's Al-poor limit, so a lone fragment here binds to a face that would probably be partly covered. The film is taken to be this form of the crystal, though it may grow in another, or be amorphous.", "method": "Plane-wave PAW DFT in our DFT code. rev-vdW-DF2 made the structures and vibrations, from starts that learned potentials proposed, and r²SCAN+rVV10, optB88-vdW and RPBE are single points on those structures. optB88-vdW is close kin to rev-vdW-DF2, so their agreement shows little, and RPBE has no dispersion, so it binds large fragments too weakly. A star marks what is adsorbed. Each fragment is alone in its cell on a clean face, where a film that grows is crowded and rough. Energies are electronic, with no zero-point energy unless they say so. The slab is Al48Cu24, with its lowest 30 atoms held, in a cell of 1.41 nm² by 25 Å, with a dipole correction. Its k-mesh is 2×2 shifted for structures and 3×3 shifted for energies, which are extrapolated from a Gaussian smearing of 0.2 eV. Each energy had a search for lower electronic states. rev-vdW-DF2's also tested for a magnet, and the other methods have spin only where it found one. Wavenumbers are with the slab held still, so by the reduced mass the stretch of a bond to one of its atoms is too low, by up to about half where that atom is much the lighter. Reactants and products are each at their lowest found, and apart, from runs that aren't among those timed here. Atoms count as bonded within 1.22 times the sum of their covalent radii plus 0.1 Å, and hollows of different stacking aren't told apart.", "search": "The learned potential PET-MAD began 18 scans and 40 guesses with the bonds half made, and refined the lowest, which it also tried at 24 other places. Another learned potential climbed from 32 copies of the lowest tops. DFT tried 3 of the lowest paths, and a lower one may exist. Moves between sites and conformers are taken to be faster than the step. One calculator jumped between all these structures, which is the likely cause of any warning on its trajectory's energy.", "known_errors": ["Against 15 barriers of small molecules on Ru, Rh, Ir and NiAl, derived from measurements (three are those of functionals that match molecular beams, one of them RPBE), the mean absolute error was 0.41 eV (46% of the mean size) in rev-vdW-DF2, 0.50 (55%) in r²SCAN+rVV10, 0.35 (39%) in optB88-vdW and 0.16 (18%) in RPBE. On average rev-vdW-DF2 put the 7 from the gas 0.56 eV (77%) too low, the 5 splittings on the surface 0.29 eV (31%) too low and the 3 recombinations 0.28 eV (22%) too high. In rev-vdW-DF2, 29 differences between them of over 0.2 eV (0.87 on average) were 58% off, and 86% had the right sign. So rev-vdW-DF2 missed our pass mark (0.2 eV and 25%, with differences under 50% off and 85% right in sign). RPBE met it. Trends between faces are barely tested. No measured case had a halogen, a precursor or a large ligand, or was on Mo or a silicide.", "In all 26 whole reactions that were checked against tabulated enthalpies (of metal halides, carbonyls and RuO₄), all four methods put the way from the gaseous precursor to the film too far uphill, by a mean 1.6 to 1.9 eV a molecule (47% to 57% of the mean size). Their spread doesn't show this error, and how it's shared among the steps is unknown.", "A random 162 steps were searched again on PET-MAD alone, about three times as hard and from another seed. In rev-vdW-DF2 its top was over 0.1 eV lower (about 14% of a typical barrier) in 24, and that much higher in 11. Only 10 of the lower ones were converged saddles that lead to the products, and those were at most 0.5 eV lower.", "As a test of the program alone, VASP made r²SCAN+rVV10 single points on the same structures for 1099 steps of smaller fragments without spin. Its barriers differed from our DFT code's by a mean 0.004 eV (0.6% of their mean size), and by at most 0.03."], "outcome": "The top is a saddle that was converged on DFT's forces, with a negative curvature along its mode. DFT relaxations from its two sides gave the structures before and after it. Those could stop at 0.05 eV/Å, so either may be a shelf and no true minimum.", "top_above_the_reactants_eV": {"rev-vdW-DF2": 0.05, "r²SCAN+rVV10": -0.04, "optB88-vdW": 0.07, "RPBE": -0.04, "range": "0.11 eV, of values near zero (0.11 eV without RPBE)"}, "reaction_energy_eV": {"rev-vdW-DF2": -0.04, "r²SCAN+rVV10": -0.16, "optB88-vdW": 0.04, "RPBE": -0.2, "range": "0.24 eV, 218% of their mean size (0.20 eV without RPBE)", "signs": "differ"}, "rates": {"about": "By transition-state theory, at kT/h over the highest in free energy of the top and the two sides, with no tunnelling, diffusion or count of equivalent paths. Where two fragments meet, a constant is per site, and is to be multiplied by both coverages. The adsorbate's atoms vibrate harmonically on a rigid slab, with imaginary modes and those under 50 cm⁻¹ raised to that, which understates the entropy of what is loosely bound.", "°C": [200, 300, 400], "forward": {"rev-vdW-DF2_zero_point_change_to_the_top_eV": 0.01, "rev-vdW-DF2_prefactor_over_the_top_at_300_°C_per_s": "2.2e+12", "log10_rate_constant_per_s": {"rev-vdW-DF2": [11.7, 11.8, 11.9], "r²SCAN+rVV10": [12.7, 12.6, 12.6], "optB88-vdW": [11.5, 11.6, 11.7], "RPBE": [12.6, 12.6, 12.5], "range": [1.2, 1.0, 0.9], "range_without_RPBE": [1.2, 1.0, 0.9]}}, "backward": {"rev-vdW-DF2_zero_point_change_to_the_top_eV": 0.01, "rev-vdW-DF2_prefactor_over_the_top_at_300_°C_per_s": "1.8e+12", "log10_rate_constant_per_s": {"rev-vdW-DF2": [11.2, 11.4, 11.5], "r²SCAN+rVV10": [11.0, 11.2, 11.4], "optB88-vdW": [11.9, 11.9, 12.0], "RPBE": [10.4, 10.8, 11.0], "range": [1.5, 1.1, 1.0], "range_without_RPBE": [0.9, 0.7, 0.6]}}}, "in_rev-vdW-DF2": {"apart": {"AlCpCl*": "Al to 1 Al and 1 Cu; Cl to 1 Al", "Al(Cp)*": "Al to 3 Al and 1 Cu", "Cl*": "Cl to 1 Al and 1 Cu"}, "along_the_path": {"before": {"eV_against_the_top_on_the_structures_mesh": -0.06, "parting_Al1–Cl12_Å": 2.32, "bonded": "Al to 1 Al and 1 Cu; Cl to 1 Al"}, "top": {"eV_against_the_top_on_the_structures_mesh": 0.0, "parting_Al1–Cl12_Å": 3.06, "bonded": "Al to 1 Al and 1 Cu; Cl to 1 Al"}, "after": {"eV_against_the_top_on_the_structures_mesh": -0.08, "parting_Al1–Cl12_Å": 5.33, "bonded": "Al to 2 Al and 1 Cu; Cl to 1 Al and 1 Cu"}}, "at_the_top": {"bonds_to_the_slab_Å": {"Al1–Cu(s)": [2.35], "Al1–Al(s)": [2.78], "Cl12–Al(s)": [2.25]}, "own_bonds_Å": {"Al1–C2": 2.26, "Al1–C4": 2.32, "C2–C4": 1.42, "Al1–C6": 2.29, "C4–C6": 1.42, "Al1–C8": 2.21, "C6–C8": 1.42, "Al1–C10": 2.18, "C2–C10": 1.43, "C8–C10": 1.43}, "bader_charge_e": -0.19, "bader_charges_e": {"Al1": 1.39, "C2": -0.21, "C4": -0.18, "C6": -0.19, "C8": -0.24, "C10": -0.26, "Cl12": -0.84}, "work_function_eV": {"clean": 4.6, "with_it": 4.02}, "d_band_centre_of_the_bonded_atoms_when_clean_eV": -3.3, "largest_move_of_a_slab_atom_Å": 0.37, "wavenumbers_cm-1": "50i 32 39 44 65 82 112 143 225 243 259 456 587 595 797 798 821 838 841 884 894 1001 1003 1052 1055 1113 1246 1336 1342 1417 1419 3126 3137 3145 3149 3160", "structure_Å": "Al1 0.00 0.00 1.91; C2 1.50 -0.31 3.58; H3 2.36 -0.95 3.44; C4 1.45 1.09 3.36; H5 2.27 1.71 3.00; C6 0.12 1.54 3.61; H7 -0.24 2.55 3.49; C8 -0.66 0.41 3.98; H9 -1.72 0.41 4.21; C10 0.19 -0.74 3.96; H11 -0.11 -1.76 4.19; Cl12 -2.51 -1.74 1.99; Cu(s) 0.65 -0.39 -0.31; Al(s) -0.79 1.73 -0.11; Al(s) -3.56 -1.87 0.01"}}, "notes": ["In r²SCAN+rVV10, RPBE the top lies below the reactants or the products, so the barrier is only the rise to the higher of those."], "run_times": ["a search for a fragment's poses with the learned potential PET-MAD (84 atoms): 805 s on 16 vCPUs (AMD EPYC).", "a search for a step's saddles with the learned potential PET-MAD (84 atoms): 1,248 s on 16 vCPUs (Intel Xeon).", "rev-vdW-DF2 search for a saddle and its ends in our DFT code, with the learned potential PET-MAD choosing the steps (84 atoms): 737 s on 16 vCPUs (AMD EPYC).", "rev-vdW-DF2 relaxation of a slab in our DFT code (72 atoms): 53 s on 16 vCPUs (Intel Xeon).", "rev-vdW-DF2 single point on a slab in our DFT code, with a search for lower electronic states, 3 runs (72 to 84 atoms): 18 to 351 s each on 16 vCPUs (AMD EPYC, Intel Xeon).", "r²SCAN+rVV10 single point on a slab in our DFT code, with a search for lower electronic states, 2 runs (72 to 84 atoms): 256 to 322 s each on 16 vCPUs (Intel Xeon).", "optB88-vdW single point on a slab in our DFT code, with a search for lower electronic states, 2 runs (72 to 84 atoms): 32 to 107 s each on 16 vCPUs (Intel Xeon).", "RPBE single point on a slab in our DFT code, with a search for lower electronic states, 2 runs (72 to 84 atoms): 27 to 50 s each on 16 vCPUs (AMD EPYC).", "searches for saddles and their ends with a learned potential, and not DFT (84 atoms): 25 s on one shared H100.", "rev-vdW-DF2 force constants of an adsorbate by finite differences in our DFT code, 2 runs (84 atoms): 354 to 496 s each on 16 vCPUs (AMD EPYC)."]}